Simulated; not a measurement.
{"formula": "Fe4Ni15Sn", "space_group": "P4/mmm", "property": "orbital make-up of the electronic states", "method": {"name": "r²SCAN, with Löwdin's projections of the states", "program": "our DFT code", "known_error": "In our tests on 61 crystals, our DFT code and VASP agreed within 0.05 eV on a centre and 1 point on a share nine times in ten, but another choice of orbitals often changes a share by 10 to 60% of itself, and typically moves a centre by 0.1 eV, or by 0.3 for an early metal's d and 0.7 for a metal's p."}, "notes": ["Our DFT code projects the states on free atoms' orbitals, made orthogonal by Löwdin's method, and our own script averages over energy, so counts and shares are approximate.", "A shell's centre is the mean energy of the middle 80% of its filled states, over all its element's atoms, and its marks are the means around their 10% and 90% points. Its count includes its share of the bonds, so a formally empty shell has one too.", "Energies are from the Fermi level, and states are counted down to −12 eV, or −17 for Sn 5s and Sn 5p. A shell may have gaps between its marks, so its centre is a mean and needn't be a level. Weight in a distant band can pull a mark far out, and the centre too.", "Densities of states are of both spins, and are converged to about 5%, except beside narrow peaks and in dips. Those at the Fermi level are averaged over about 0.1 eV, so beside a steep edge they take in its tail.", "The rest of the states lies in shells that aren't named, such as most elements' outer s, or in no orbital, as between the atoms. Most metals' empty p shells aren't projected on, so their neighbours' counts and shares take in part of that weight.", "These states are calculated without spin–orbit coupling, which would split Sn 5p.", "The remaining notes are on the crystal's structure and ground state.", "r²SCAN puts the magnetic metals Cr, Fe and Co too low in energy beside many of their compounds, so one that has been made can seem unstable, most of all where that element is among its competing phases.", "r²SCAN can give a metal moments that are too large, or that the real one lacks, and can choose the wrong order."], "caution": "The crystal's structure or ground state is in some doubt; see the notes after the results.", "structure": {"cell": {"a": 3.559, "c": 17.701}, "sites": [["Fe", "2g", 0, 0, 0.2063], ["Fe", "2g", 0, 0, 0.402], ["Ni", "1c", 0.5, 0.5, 0], ["Ni", "2e", 0, 0.5, 0.5], ["Ni", "2h", 0.5, 0.5, 0.2063], ["Ni", "2h", 0.5, 0.5, 0.4022], ["Ni", "4i", 0, 0.5, 0.1101], ["Ni", "4i", 0, 0.5, 0.3044], ["Sn", "1a", 0, 0, 0]], "relaxed_in": "r²SCAN", "starting_structure": "a calculated one from the Alexandria database"}, "values": {"filled_shells": {"Fe 3d": {"electrons_per_atom": 6.6, "centre_eV": -3.82, "lower_mark_eV": -5.5, "upper_mark_eV": -1.5}, "Ni 3d": {"electrons_per_atom": 8.8, "centre_eV": -2.38, "lower_mark_eV": -4.3, "upper_mark_eV": -1.0}, "Sn 5s": {"electrons_per_atom": 1.5, "centre_eV": -8.82, "lower_mark_eV": -11.1, "upper_mark_eV": -3.2}, "Sn 5p": {"electrons_per_atom": 3.1, "centre_eV": -4.78, "lower_mark_eV": -7.6, "upper_mark_eV": -1.8}}, "states_at_the_fermi_level_per_eV_per_atom": 0.57, "mean_states_per_eV_per_atom_in_ranges_from_the_fermi_level": {"−1.5 to 0 eV": 1.28, "−0.3 to 0 eV": 0.49, "0 to 0.3 eV": 0.6, "0 to 1.5 eV": 0.87}, "shares_at_the_fermi_level_percent": {"Ni 3d": 78, "Fe 3d": 8, "Sn 5p": 2, "the rest": 12}, "states_at_the_fermi_level_per_eV_per_atom_of_its_element": {"Fe 3d": 0.23, "Ni 3d": 0.59, "Sn 5s": 0.04, "Sn 5p": 0.19}}, "ground_state": {"method": "r²SCAN", "program": "our DFT code", "energy_above_hull_meV_per_atom": 13, "magnetic_order": "ferromagnetic", "kind_of_order_is_decided_in_this_method": false}, "notes_on_the_results": {"notes": ["Within 1.5 eV of the Fermi level the density of states, per eV and atom and averaged over about 0.1 eV, is highest (3.31) at the lower end of that range. Within 1.5 eV of the Fermi level it is lowest (0.42) at the upper end of that range.", "The remaining notes are on the crystal's structure and ground state.", "The magnetic order is undecided, since the lowest states are too close to rank with confidence."]}, "run_times": {"this_property": ["Our DFT code, r²SCAN single point with density of states (20 atoms, 300 k-points, 1,296-point k-mesh for the density of states, spin-polarised): 4.2 min on 16 vCPUs (Intel Xeon)."]}}